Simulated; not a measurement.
{"material": "amorphous Hf₀.₇Ga₀.₃O₁.₃₅N₀.₃₄ on 4H-SiC", "family": "amorphous insulators on GaN and silicon carbide", "design": {"channel": "4H-SiC", "host": "Hf", "guest": "Ga", "share": 0.3, "nitrogen": 0.2}, "what": "one periodic stack of amorphous Hf₀.₇Ga₀.₃O₁.₃₅N₀.₃₄ and 4H-SiC(0001), with two interfaces", "formula": "Ga11Hf26C120H24N15O58Si120", "method": "Quenched from the melt with the learned potential PET-MAD, and partly relaxed in r²SCAN with the channel's inner planes held. The barriers use this stack's line-up, HSE06 edges for the channel, and dielectric-dependent PBE0 edges for the vibrating glass. The channel is two mirrored halves, whose backs are capped with hydrogen and face each other across a gap.", "check_against_measurements": {"summary": "Barriers for holes were compared with 18 photoemission values from three groups, mostly of simple oxides on GaN. A change of insulator within one group's values was 0.63 eV off, against 1.03 eV for predicting no change, but among the metal oxides alone it was hardly better than predicting no change. Barriers for electrons failed the same check (1.6 eV off, no better than no change), and oxynitrides, the interface's own dipole and the other properties are unchecked.", "properties": {"barrier for holes": {"bar": "missed, with an error in a change of 0.63 eV, where 0.5 was allowed and predicting no change gives 1.03", "least_change_taken_as_resolved": "0.65 eV"}}, "failed": {"barrier for electrons": "an error in a change of 1.63 eV, against a bar of 0.50 and 1.60 for predicting no change"}}, "known_limit": "Against 12 measured cases on GaN and SiC, ten of this method's conduction edges were within about 0.8 eV, as often high as low. MgO's was about 3 eV too low, and that of an oxide of Al and Ti 1.5 eV too high. So a change in the barrier for electrons between insulators was no better than predicting none.", "caveats": ["By our own rule, a cell is partly crystallised if its cations' strongest Bragg peak is over half a perfect crystal's. Glassy ones have 0.15 to 0.4 of it, and some lie between.", "The hybrid's gaps of these glasses can miss those of real films by about 2 eV either way. Silica's is 9.9 eV against a measured 8.9 (Afanas'ev and Stesmans, 2000), and MgO's barriers on GaN are 2.3 eV for holes and 0.1 for electrons, against a measured 1.2 and 2.8 (Supardan and colleagues, 2019)."], "against_photoemission": "This very pair wasn't compared. In the check's HfO₂ on 4H-SiC, the insulator's conduction edge over the channel's valence edge is 0.23 eV above one group's measured value, and the barrier for holes is 0.57 eV above one group's measured value. Nitrogen moves the valence edge, and this design may miss by another amount.", "quench_ps": 13.8, "partly_crystallised": false, "strongest_bragg_peak_of_the_cations": 0.267, "barriers_ev": {"electrons": 0.013, "holes": 1.443}, "r2scan_gap_at_one_k_point_ev": 2.742, "largest_force_left_ev_angstrom": 0.096, "structure_from_learned_potential": {"lattice_angstrom": [[9.228, 5.328, 0.0], [-9.228, 5.328, 0.0], [0.0, 0.0, 43.561]], "sites_fractional": [["Si", 0.0045, 0.5064, 0.6286], ["Si", 0.1666, 0.837, 0.6287], ["Si", 0.0044, 0.0068, 0.6279], ["Si", 0.1706, 0.3451, 0.6303], ["Si", 0.3393, 0.6815, 0.6318], ["Si", 0.3383, 0.1741, 0.6299], ["Si", 0.5006, 0.505, 0.6298], ["Si", 0.6732, 0.8421, 0.6273], ["Si", 0.5093, 0.012, 0.6322], ["Si", 0.6727, 0.3407, 0.6281], ["Si", 0.8351, 0.6727, 0.6269], ["Si", 0.8413, 0.1739, 0.6287], ["C", 0.1696, 0.6725, 0.6148], ["C", 0.3368, 0.0047, 0.6162], ["C", 0.1715, 0.1761, 0.6156], ["C", 0.337, 0.5097, 0.6159], ["C", 0.5057, 0.844, 0.6156], ["C", 0.5042, 0.3401, 0.6149], ["C", 0.6671, 0.6705, 0.6143], ["C", 0.8386, 0.0077, 0.6135], ["C", 0.6731, 0.1733, 0.6151], ["C", 0.8385, 0.507, 0.6142], ["C", 0.0024, 0.8388, 0.614], ["C", 0.0042, 0.3404, 0.6147], ["Si", 0.1674, 0.6675, 0.5715], ["Si", 0.3342, 0.0006, 0.5721], ["Si", 0.1678, 0.1689, 0.5718], ["Si", 0.3339, 0.5018, 0.5721], ["Si", 0.5004, 0.8353, 0.572], ["Si", 0.5003, 0.3344, 0.5715], ["Si", 0.6659, 0.6666, 0.571], ["Si", 0.834, 0.0015, 0.5708], ["Si", 0.6672, 0.1669, 0.5716], ["Si", 0.8343, 0.501, 0.5709], ["Si", 0.0006, 0.8342, 0.5709], ["Si", 0.0008, 0.3345, 0.5713], ["C", 0.1667, 0.5, 0.557], ["C", 0.3333, 0.8333, 0.557], ["C", 0.1667, 1.0, 0.557], ["C", 0.3333, 0.3333, 0.557], ["C", 0.5, 0.6667, 0.557], ["C", 0.5, 0.1667, 0.557], ["C", 0.6667, 0.5, 0.557], ["C", 0.8333, 0.8333, 0.557], ["C", 0.6667, 1.0, 0.557], ["C", 0.8333, 0.3333, 0.557], ["C", 0.0, 0.6667, 0.557], ["C", 0.0, 0.1667, 0.557], ["Si", 0.1667, 0.5, 0.5135], ["Si", 0.3333, 0.8333, 0.5135], ["Si", 0.1667, 1.0, 0.5135], ["Si", 0.3333, 0.3333, 0.5135], ["Si", 0.5, 0.6667, 0.5135], ["Si", 0.5, 0.1667, 0.5135], ["Si", 0.6667, 0.5, 0.5135], ["Si", 0.8333, 0.8333, 0.5135], ["Si", 0.6667, 1.0, 0.5135], ["Si", 0.8333, 0.3333, 0.5135], ["Si", 0.0, 0.6667, 0.5135], ["Si", 0.0, 0.1667, 0.5135], ["C", 0.1667, 0.6667, 0.499], ["C", 0.3333, 0.0, 0.499], ["C", 0.1667, 0.1667, 0.499], ["C", 0.3333, 0.5, 0.499], ["C", 0.5, 0.8333, 0.499], ["C", 0.5, 0.3333, 0.499], ["C", 0.6667, 0.6667, 0.499], ["C", 0.8333, 0.0, 0.499], ["C", 0.6667, 0.1667, 0.499], ["C", 0.8333, 0.5, 0.499], ["C", 0.0, 0.8333, 0.499], ["C", 0.0, 0.3333, 0.499], ["Si", 0.1667, 0.6667, 0.4557], ["Si", 0.3333, 0.0, 0.4557], ["Si", 0.1667, 0.1667, 0.4557], ["Si", 0.3333, 0.5, 0.4557], ["Si", 0.5, 0.8333, 0.4557], ["Si", 0.5, 0.3333, 0.4557], ["Si", 0.6667, 0.6667, 0.4557], ["Si", 0.8333, 0.0, 0.4557], ["Si", 0.6667, 0.1667, 0.4557], ["Si", 0.8333, 0.5, 0.4557], ["Si", 0.0, 0.8333, 0.4557], ["Si", 0.0, 0.3333, 0.4557], ["C", 1.0, 0.5, 0.4414], ["C", 0.1667, 0.8333, 0.4414], ["C", 0.0, 0.0, 0.4414], ["C", 0.1667, 0.3333, 0.4414], ["C", 0.3333, 0.6667, 0.4414], ["C", 0.3333, 0.1667, 0.4414], ["C", 0.5, 0.5, 0.4414], ["C", 0.6667, 0.8333, 0.4414], ["C", 0.5, 1.0, 0.4414], ["C", 0.6667, 0.3333, 0.4414], ["C", 0.8333, 0.6667, 0.4414], ["C", 0.8333, 0.1667, 0.4414], ["Si", 1.0, 0.5, 0.3979], ["Si", 0.1667, 0.8333, 0.3979], ["Si", 0.0, 0.0, 0.3979], ["Si", 0.1667, 0.3333, 0.3979], ["Si", 0.3333, 0.6667, 0.3979], ["Si", 0.3333, 0.1667, 0.3979], ["Si", 0.5, 0.5, 0.3979], ["Si", 0.6667, 0.8333, 0.3979], ["Si", 0.5, 1.0, 0.3979], ["Si", 0.6667, 0.3333, 0.3979], ["Si", 0.8333, 0.6667, 0.3979], ["Si", 0.8333, 0.1667, 0.3979], ["C", 0.1667, 0.6667, 0.3834], ["C", 0.3333, 0.0, 0.3834], ["C", 0.1667, 0.1667, 0.3834], ["C", 0.3333, 0.5, 0.3834], ["C", 0.5, 0.8333, 0.3834], ["C", 0.5, 0.3333, 0.3834], ["C", 0.6667, 0.6667, 0.3834], ["C", 0.8333, 0.0, 0.3834], ["C", 0.6667, 0.1667, 0.3834], ["C", 0.8333, 0.5, 0.3834], ["C", 0.0, 0.8333, 0.3834], ["C", 0.0, 0.3333, 0.3834], ["H", 0.1667, 0.6667, 0.3589], ["H", 0.3333, 0.0, 0.3589], ["H", 0.1667, 0.1667, 0.3589], ["H", 0.3333, 0.5, 0.3589], ["H", 0.5, 0.8333, 0.3589], ["H", 0.5, 0.3333, 0.3589], ["H", 0.6667, 0.6667, 0.3589], ["H", 0.8333, 0.0, 0.3589], ["H", 0.6667, 0.1667, 0.3589], ["H", 0.8333, 0.5, 0.3589], ["H", 0.0, 0.8333, 0.3589], ["H", 0.0, 0.3333, 0.3589], ["Si", 0.9963, 0.4966, 0.001], ["Si", 0.1651, 0.8315, 0.0012], ["Si", 0.9964, 0.996, 0.9997], ["Si", 0.165, 0.3278, 0.9981], ["Si", 0.3287, 0.6621, 0.0007], ["Si", 0.3336, 0.1621, 0.0005], ["Si", 0.4962, 0.4933, 0.9987], ["Si", 0.6629, 0.8261, 0.9998], ["Si", 0.4979, 0.9906, 0.9999], ["Si", 0.6625, 0.3294, 0.9988], ["Si", 0.829, 0.6619, 0.9994], ["Si", 0.8323, 0.1673, 0.9977], ["C", 0.1634, 0.6634, 0.0148], ["C", 0.3332, 0.9955, 0.0149], ["C", 0.1649, 0.1629, 0.014], ["C", 0.3307, 0.4957, 0.0132], ["C", 0.4969, 0.8264, 0.0149], ["C", 0.499, 0.3308, 0.0145], ["C", 0.6628, 0.6609, 0.0141], ["C", 0.8292, 0.9976, 0.0131], ["C", 0.6634, 0.1628, 0.0132], ["C", 0.8293, 0.4953, 0.0141], ["C", 0.9968, 0.8292, 0.014], ["C", 0.9998, 0.3305, 0.0135], ["Si", 0.1662, 0.6662, 0.0581], ["Si", 0.3336, 0.9995, 0.058], ["Si", 0.1662, 0.1663, 0.0574], ["Si", 0.333, 0.499, 0.0573], ["Si", 0.4996, 0.8323, 0.058], ["Si", 0.5003, 0.3333, 0.0576], ["Si", 0.6658, 0.6654, 0.0575], ["Si", 0.8324, 0.9999, 0.0571], ["Si", 0.6661, 0.1662, 0.0571], ["Si", 0.8321, 0.4989, 0.0576], ["Si", 0.9993, 0.8327, 0.0576], ["Si", 1.0, 0.3323, 0.0573], ["C", 0.1667, 0.5, 0.0721], ["C", 0.3333, 0.8333, 0.0721], ["C", 0.1667, 1.0, 0.0721], ["C", 0.3333, 0.3333, 0.0721], ["C", 0.5, 0.6667, 0.0721], ["C", 0.5, 0.1667, 0.0721], ["C", 0.6667, 0.5, 0.0721], ["C", 0.8333, 0.8333, 0.0721], ["C", 0.6667, 1.0, 0.0721], ["C", 0.8333, 0.3333, 0.0721], ["C", 0.0, 0.6667, 0.0721], ["C", 0.0, 0.1667, 0.0721], ["Si", 0.1667, 0.5, 0.1156], ["Si", 0.3333, 0.8333, 0.1156], ["Si", 0.1667, 1.0, 0.1156], ["Si", 0.3333, 0.3333, 0.1156], ["Si", 0.5, 0.6667, 0.1156], ["Si", 0.5, 0.1667, 0.1156], ["Si", 0.6667, 0.5, 0.1156], ["Si", 0.8333, 0.8333, 0.1156], ["Si", 0.6667, 1.0, 0.1156], ["Si", 0.8333, 0.3333, 0.1156], ["Si", 0.0, 0.6667, 0.1156], ["Si", 0.0, 0.1667, 0.1156], ["C", 0.1667, 0.6667, 0.1301], ["C", 0.3333, 0.0, 0.1301], ["C", 0.1667, 0.1667, 0.1301], ["C", 0.3333, 0.5, 0.1301], ["C", 0.5, 0.8333, 0.1301], ["C", 0.5, 0.3333, 0.1301], ["C", 0.6667, 0.6667, 0.1301], ["C", 0.8333, 0.0, 0.1301], ["C", 0.6667, 0.1667, 0.1301], ["C", 0.8333, 0.5, 0.1301], ["C", 0.0, 0.8333, 0.1301], ["C", 0.0, 0.3333, 0.1301], ["Si", 0.1667, 0.6667, 0.1734], ["Si", 0.3333, 0.0, 0.1734], ["Si", 0.1667, 0.1667, 0.1734], ["Si", 0.3333, 0.5, 0.1734], ["Si", 0.5, 0.8333, 0.1734], ["Si", 0.5, 0.3333, 0.1734], ["Si", 0.6667, 0.6667, 0.1734], ["Si", 0.8333, 0.0, 0.1734], ["Si", 0.6667, 0.1667, 0.1734], ["Si", 0.8333, 0.5, 0.1734], ["Si", 0.0, 0.8333, 0.1734], ["Si", 0.0, 0.3333, 0.1734], ["C", 1.0, 0.5, 0.1877], ["C", 0.1667, 0.8333, 0.1877], ["C", 0.0, 0.0, 0.1877], ["C", 0.1667, 0.3333, 0.1877], ["C", 0.3333, 0.6667, 0.1877], ["C", 0.3333, 0.1667, 0.1877], ["C", 0.5, 0.5, 0.1877], ["C", 0.6667, 0.8333, 0.1877], ["C", 0.5, 1.0, 0.1877], ["C", 0.6667, 0.3333, 0.1877], ["C", 0.8333, 0.6667, 0.1877], ["C", 0.8333, 0.1667, 0.1877], ["Si", 1.0, 0.5, 0.2312], ["Si", 0.1667, 0.8333, 0.2312], ["Si", 0.0, 0.0, 0.2312], ["Si", 0.1667, 0.3333, 0.2312], ["Si", 0.3333, 0.6667, 0.2312], ["Si", 0.3333, 0.1667, 0.2312], ["Si", 0.5, 0.5, 0.2312], ["Si", 0.6667, 0.8333, 0.2312], ["Si", 0.5, 1.0, 0.2312], ["Si", 0.6667, 0.3333, 0.2312], ["Si", 0.8333, 0.6667, 0.2312], ["Si", 0.8333, 0.1667, 0.2312], ["C", 0.1667, 0.6667, 0.2457], ["C", 0.3333, 0.0, 0.2457], ["C", 0.1667, 0.1667, 0.2457], ["C", 0.3333, 0.5, 0.2457], ["C", 0.5, 0.8333, 0.2457], ["C", 0.5, 0.3333, 0.2457], ["C", 0.6667, 0.6667, 0.2457], ["C", 0.8333, 0.0, 0.2457], ["C", 0.6667, 0.1667, 0.2457], ["C", 0.8333, 0.5, 0.2457], ["C", 0.0, 0.8333, 0.2457], ["C", 0.0, 0.3333, 0.2457], ["H", 0.1667, 0.6667, 0.2702], ["H", 0.3333, 0.0, 0.2702], ["H", 0.1667, 0.1667, 0.2702], ["H", 0.3333, 0.5, 0.2702], ["H", 0.5, 0.8333, 0.2702], ["H", 0.5, 0.3333, 0.2702], ["H", 0.6667, 0.6667, 0.2702], ["H", 0.8333, 0.0, 0.2702], ["H", 0.6667, 0.1667, 0.2702], ["H", 0.8333, 0.5, 0.2702], ["H", 0.0, 0.8333, 0.2702], ["H", 0.0, 0.3333, 0.2702], ["O", 0.0805, 0.9871, 0.7863], ["O", 0.3203, 0.6672, 0.9622], ["O", 0.2473, 0.814, 0.7887], ["Hf", 0.0221, 0.3644, 0.7043], ["O", 0.9004, 0.1564, 0.7808], ["O", 0.8325, 0.6735, 0.6652], ["O", 0.3472, 0.3208, 0.7236], ["N", 0.3394, 0.1568, 0.9618], ["N", 0.2127, 0.4963, 0.7279], ["O", 0.6396, 0.8988, 0.8978], ["Hf", 0.2561, 0.1678, 0.8189], ["Hf", 0.1883, 0.1177, 0.7393], ["O", 0.0789, 0.168, 0.8343], ["O", 0.1674, 0.3711, 0.6682], ["Hf", 0.8446, 0.4109, 0.867], ["O", 0.6492, 0.6468, 0.899], ["Ga", 0.8985, 0.8119, 0.7557], ["Ga", 0.4698, 0.3301, 0.692], ["O", 0.3461, 0.1823, 0.667], ["O", 0.807, 0.6511, 0.722], ["O", 0.9954, 0.9389, 0.7248], ["O", 0.5238, 0.6194, 0.7283], ["Ga", 0.1557, 0.6604, 0.9413], ["N", 0.8381, 0.2408, 0.8929], ["Hf", 0.6707, 0.6869, 0.6931], ["Hf", 0.2452, 0.6739, 0.7531], ["O", 0.6725, 0.2335, 0.8444], ["O", 0.9, 0.8267, 0.8362], ["N", 0.5898, 0.477, 0.7801], ["Hf", 0.7826, 0.8398, 0.8768], ["O", 0.0016, 0.5064, 0.9629], ["O", 0.4281, 0.3404, 0.8385], ["Hf", 0.5927, 0.3235, 0.8144], ["O", 0.7912, 0.0147, 0.8462], ["O", 0.8088, 0.4874, 0.9043], ["Hf", 0.3982, 0.4634, 0.7602], ["O", 0.0863, 0.6948, 0.8501], ["O", 0.0917, 0.5014, 0.9119], ["N", 0.4104, 0.6557, 0.7816], ["Hf", 0.6764, 0.5158, 0.9309], ["O", 0.2584, 0.2628, 0.7782], ["Ga", 0.946, 0.3399, 0.9329], ["O", 0.9999, 0.0044, 0.665], ["Hf", 0.6367, 0.055, 0.8706], ["O", 0.4144, 0.8197, 0.7308], ["Hf", 0.3045, 0.2851, 0.9325], ["Hf", 0.9778, 0.6505, 0.6949], ["Hf", 0.7489, 0.4685, 0.7505], ["O", 0.7001, 0.8495, 0.6646], ["N", 0.5181, 0.0299, 0.672], ["Hf", 0.8858, 0.0325, 0.6964], ["O", 0.0339, 0.425, 0.8538], ["O", 0.9826, 0.9874, 0.9629], ["Ga", 0.655, 0.1995, 0.6926], ["O", 0.489, 0.4744, 0.9605], ["O", 0.9359, 0.0408, 0.8956], ["Hf", 0.0204, 0.2352, 0.8731], ["O", 0.6029, 0.6834, 0.8427], ["O", 0.4821, 0.379, 0.9055], ["O", 0.0467, 0.1962, 0.719], ["N", 0.4751, 0.8951, 0.8393], ["O", 0.9189, 0.4735, 0.7239], ["Hf", 0.7296, 0.6545, 0.8096], ["Ga", 0.7539, 0.1679, 0.7637], ["Hf", 0.5014, 0.7952, 0.9334], ["O", 0.9994, 0.5047, 0.6674], ["O", 0.2037, 0.977, 0.8398], ["O", 0.8602, 0.18, 0.6671], ["O", 0.171, 0.3245, 0.9601], ["O", 0.7484, 0.5042, 0.8369], ["O", 0.3891, 0.6303, 0.9013], ["O", 0.1416, 0.7422, 0.7239], ["Ga", 0.4345, 0.9642, 0.8037], ["O", 0.1494, 0.8223, 0.667], ["Ga", 0.0241, 0.9836, 0.9245], ["O", 0.7306, 0.3144, 0.78], ["Ga", 0.3321, 0.5414, 0.6895], ["N", 0.4964, 0.5076, 0.6711], ["O", 0.6428, 0.8031, 0.9622], ["Hf", 0.4502, 0.5082, 0.8751], ["N", 0.3404, 0.7018, 0.6705], ["Hf", 0.2087, 0.6117, 0.875], ["O", 0.221, 0.3362, 0.8908], ["O", 0.5855, 0.9965, 0.7745], ["Ga", 0.4556, 0.7201, 0.8241], ["Hf", 0.3329, 0.8929, 0.6963], ["O", 0.6605, 0.3293, 0.9599], ["O", 0.3025, 0.0354, 0.7234], ["Hf", 0.1324, 0.8711, 0.8807], ["Hf", 0.9025, 0.0166, 0.8083], ["O", 0.786, 0.1836, 0.7207], ["O", 0.6047, 0.318, 0.7194], ["N", 0.2461, 0.7961, 0.906], ["N", 0.8316, 0.1844, 0.9583], ["O", 0.5314, 0.0969, 0.9065], ["O", 0.3204, 0.5565, 0.8453], ["N", 0.2134, 0.0619, 0.9072], ["O", 0.7225, 0.8741, 0.7198], ["N", 0.5011, 0.9758, 0.9599], ["Hf", 0.075, 0.7998, 0.8107], ["Hf", 0.339, 0.0008, 0.9346], ["O", 0.1737, 0.8295, 0.9629], ["O", 0.4214, 0.1304, 0.8006], ["O", 0.8136, 0.6494, 0.9622], ["O", 0.9386, 0.8071, 0.8995], ["Hf", 0.5855, 0.8178, 0.7556], ["Ga", 0.6549, 0.1552, 0.9424], ["N", 0.7581, 0.8311, 0.7814], ["O", 0.6809, 0.3483, 0.6655], ["N", 0.907, 0.6663, 0.7811]]}, "structure_after_r2scan": {"lattice_angstrom": [[9.228, 5.328, 0.0], [-9.228, 5.328, 0.0], [0.0, 0.0, 43.561]], "sites_fractional": [["Si", 0.0032, 0.5037, 0.6285], ["Si", 0.165, 0.8341, 0.6288], ["Si", 0.0031, 0.0046, 0.6282], ["Si", 0.1692, 0.3421, 0.63], ["Si", 0.3377, 0.6781, 0.6318], ["Si", 0.3362, 0.1711, 0.63], ["Si", 0.4992, 0.502, 0.6299], ["Si", 0.6722, 0.8397, 0.6275], ["Si", 0.5077, 0.009, 0.6321], ["Si", 0.6709, 0.3379, 0.6284], ["Si", 0.8344, 0.6704, 0.627], ["Si", 0.8401, 0.1717, 0.6288], ["C", 0.1687, 0.6702, 0.6148], ["C", 0.3352, 0.0021, 0.6163], ["C", 0.17, 0.1735, 0.6157], ["C", 0.3359, 0.5071, 0.6159], ["C", 0.5046, 0.841, 0.6157], ["C", 0.5028, 0.3373, 0.6149], ["C", 0.6665, 0.6684, 0.6145], ["C", 0.8374, 0.0055, 0.6138], ["C", 0.672, 0.1713, 0.6152], ["C", 0.837, 0.5044, 0.6143], ["C", 0.0015, 0.837, 0.6142], ["C", 0.003, 0.3381, 0.6146], ["Si", 0.1673, 0.6671, 0.5715], ["Si", 0.3338, 1.0, 0.5721], ["Si", 0.1674, 0.1683, 0.5718], ["Si", 0.3338, 0.5014, 0.572], ["Si", 0.5003, 0.8349, 0.572], ["Si", 0.5001, 0.3341, 0.5715], ["Si", 0.6658, 0.6662, 0.5711], ["Si", 0.8338, 0.0012, 0.5709], ["Si", 0.6672, 0.1665, 0.5717], ["Si", 0.8341, 0.5006, 0.571], ["Si", 0.0004, 0.8339, 0.571], ["Si", 0.0005, 0.3341, 0.5712], ["C", 0.1667, 0.5, 0.557], ["C", 0.3333, 0.8333, 0.557], ["C", 0.1667, 1.0, 0.557], ["C", 0.3333, 0.3333, 0.557], ["C", 0.5, 0.6667, 0.557], ["C", 0.5, 0.1667, 0.557], ["C", 0.6667, 0.5, 0.557], ["C", 0.8333, 0.8333, 0.557], ["C", 0.6667, 1.0, 0.557], ["C", 0.8333, 0.3333, 0.557], ["C", 0.0, 0.6667, 0.557], ["C", 0.0, 0.1667, 0.557], ["Si", 0.1667, 0.5, 0.5135], ["Si", 0.3333, 0.8333, 0.5135], ["Si", 0.1667, 1.0, 0.5135], ["Si", 0.3333, 0.3333, 0.5135], ["Si", 0.5, 0.6667, 0.5135], ["Si", 0.5, 0.1667, 0.5135], ["Si", 0.6667, 0.5, 0.5135], ["Si", 0.8333, 0.8333, 0.5135], ["Si", 0.6667, 1.0, 0.5135], ["Si", 0.8333, 0.3333, 0.5135], ["Si", 0.0, 0.6667, 0.5135], ["Si", 0.0, 0.1667, 0.5135], ["C", 0.1667, 0.6667, 0.499], ["C", 0.3333, 0.0, 0.499], ["C", 0.1667, 0.1667, 0.499], ["C", 0.3333, 0.5, 0.499], ["C", 0.5, 0.8333, 0.499], ["C", 0.5, 0.3333, 0.499], ["C", 0.6667, 0.6667, 0.499], ["C", 0.8333, 0.0, 0.499], ["C", 0.6667, 0.1667, 0.499], ["C", 0.8333, 0.5, 0.499], ["C", 0.0, 0.8333, 0.499], ["C", 0.0, 0.3333, 0.499], ["Si", 0.1667, 0.6667, 0.4557], ["Si", 0.3333, 0.0, 0.4557], ["Si", 0.1667, 0.1667, 0.4557], ["Si", 0.3333, 0.5, 0.4557], ["Si", 0.5, 0.8333, 0.4557], ["Si", 0.5, 0.3333, 0.4557], ["Si", 0.6667, 0.6667, 0.4557], ["Si", 0.8333, 0.0, 0.4557], ["Si", 0.6667, 0.1667, 0.4557], ["Si", 0.8333, 0.5, 0.4557], ["Si", 0.0, 0.8333, 0.4557], ["Si", 0.0, 0.3333, 0.4557], ["C", 1.0, 0.5, 0.4414], ["C", 0.1667, 0.8333, 0.4414], ["C", 0.0, 0.0, 0.4414], ["C", 0.1667, 0.3333, 0.4414], ["C", 0.3333, 0.6667, 0.4414], ["C", 0.3333, 0.1667, 0.4414], ["C", 0.5, 0.5, 0.4414], ["C", 0.6667, 0.8333, 0.4414], ["C", 0.5, 1.0, 0.4414], ["C", 0.6667, 0.3333, 0.4414], ["C", 0.8333, 0.6667, 0.4414], ["C", 0.8333, 0.1667, 0.4414], ["Si", 1.0, 0.5, 0.3979], ["Si", 0.1667, 0.8333, 0.3979], ["Si", 0.0, 0.0, 0.3979], ["Si", 0.1667, 0.3333, 0.3979], ["Si", 0.3333, 0.6667, 0.3979], ["Si", 0.3333, 0.1667, 0.3979], ["Si", 0.5, 0.5, 0.3979], ["Si", 0.6667, 0.8333, 0.3979], ["Si", 0.5, 1.0, 0.3979], ["Si", 0.6667, 0.3333, 0.3979], ["Si", 0.8333, 0.6667, 0.3979], ["Si", 0.8333, 0.1667, 0.3979], ["C", 0.1667, 0.6667, 0.3834], ["C", 0.3333, 0.0, 0.3834], ["C", 0.1667, 0.1667, 0.3834], ["C", 0.3333, 0.5, 0.3834], ["C", 0.5, 0.8333, 0.3834], ["C", 0.5, 0.3333, 0.3834], ["C", 0.6667, 0.6667, 0.3834], ["C", 0.8333, 0.0, 0.3834], ["C", 0.6667, 0.1667, 0.3834], ["C", 0.8333, 0.5, 0.3834], ["C", 0.0, 0.8333, 0.3834], ["C", 0.0, 0.3333, 0.3834], ["H", 0.1667, 0.6667, 0.3589], ["H", 0.3333, 0.0, 0.3589], ["H", 0.1667, 0.1667, 0.3589], ["H", 0.3333, 0.5, 0.3589], ["H", 0.5, 0.8333, 0.3589], ["H", 0.5, 0.3333, 0.3589], ["H", 0.6667, 0.6667, 0.3589], ["H", 0.8333, 0.0, 0.3589], ["H", 0.6667, 0.1667, 0.3589], ["H", 0.8333, 0.5, 0.3589], ["H", 0.0, 0.8333, 0.3589], ["H", 0.0, 0.3333, 0.3589], ["Si", 0.9961, 0.4959, 0.0012], ["Si", 0.164, 0.83, 0.0013], ["Si", 0.9956, 0.9949, 0.9998], ["Si", 0.1639, 0.3271, 0.9987], ["Si", 0.3281, 0.661, 0.0009], ["Si", 0.3322, 0.161, 0.0006], ["Si", 0.4953, 0.492, 0.9989], ["Si", 0.6616, 0.8247, 0.9998], ["Si", 0.4975, 0.9898, 1.0], ["Si", 0.6617, 0.3279, 0.9991], ["Si", 0.8279, 0.6604, 0.9995], ["Si", 0.8319, 0.1663, 0.9981], ["C", 0.163, 0.6627, 0.015], ["C", 0.3322, 0.9943, 0.0149], ["C", 0.1637, 0.1618, 0.0142], ["C", 0.3301, 0.495, 0.0134], ["C", 0.4963, 0.8255, 0.015], ["C", 0.4982, 0.3295, 0.0145], ["C", 0.6624, 0.6601, 0.0141], ["C", 0.8285, 0.9963, 0.0131], ["C", 0.663, 0.1619, 0.0135], ["C", 0.8289, 0.4943, 0.0141], ["C", 0.996, 0.8282, 0.0139], ["C", 0.9992, 0.3299, 0.0137], ["Si", 0.1661, 0.6661, 0.0581], ["Si", 0.3334, 0.9992, 0.0579], ["Si", 0.166, 0.166, 0.0575], ["Si", 0.333, 0.499, 0.0573], ["Si", 0.4994, 0.832, 0.058], ["Si", 0.5001, 0.333, 0.0576], ["Si", 0.6656, 0.6652, 0.0575], ["Si", 0.8321, 0.9995, 0.0571], ["Si", 0.6659, 0.1659, 0.0572], ["Si", 0.8319, 0.4987, 0.0576], ["Si", 0.9991, 0.8324, 0.0576], ["Si", 0.9999, 0.3322, 0.0574], ["C", 0.1667, 0.5, 0.0721], ["C", 0.3333, 0.8333, 0.0721], ["C", 0.1667, 1.0, 0.0721], ["C", 0.3333, 0.3333, 0.0721], ["C", 0.5, 0.6667, 0.0721], ["C", 0.5, 0.1667, 0.0721], ["C", 0.6667, 0.5, 0.0721], ["C", 0.8333, 0.8333, 0.0721], ["C", 0.6667, 1.0, 0.0721], ["C", 0.8333, 0.3333, 0.0721], ["C", 0.0, 0.6667, 0.0721], ["C", 0.0, 0.1667, 0.0721], ["Si", 0.1667, 0.5, 0.1156], ["Si", 0.3333, 0.8333, 0.1156], ["Si", 0.1667, 1.0, 0.1156], ["Si", 0.3333, 0.3333, 0.1156], ["Si", 0.5, 0.6667, 0.1156], ["Si", 0.5, 0.1667, 0.1156], ["Si", 0.6667, 0.5, 0.1156], ["Si", 0.8333, 0.8333, 0.1156], ["Si", 0.6667, 1.0, 0.1156], ["Si", 0.8333, 0.3333, 0.1156], ["Si", 0.0, 0.6667, 0.1156], ["Si", 0.0, 0.1667, 0.1156], ["C", 0.1667, 0.6667, 0.1301], ["C", 0.3333, 0.0, 0.1301], ["C", 0.1667, 0.1667, 0.1301], ["C", 0.3333, 0.5, 0.1301], ["C", 0.5, 0.8333, 0.1301], ["C", 0.5, 0.3333, 0.1301], ["C", 0.6667, 0.6667, 0.1301], ["C", 0.8333, 0.0, 0.1301], ["C", 0.6667, 0.1667, 0.1301], ["C", 0.8333, 0.5, 0.1301], ["C", 0.0, 0.8333, 0.1301], ["C", 0.0, 0.3333, 0.1301], ["Si", 0.1667, 0.6667, 0.1734], ["Si", 0.3333, 0.0, 0.1734], ["Si", 0.1667, 0.1667, 0.1734], ["Si", 0.3333, 0.5, 0.1734], ["Si", 0.5, 0.8333, 0.1734], ["Si", 0.5, 0.3333, 0.1734], ["Si", 0.6667, 0.6667, 0.1734], ["Si", 0.8333, 0.0, 0.1734], ["Si", 0.6667, 0.1667, 0.1734], ["Si", 0.8333, 0.5, 0.1734], ["Si", 0.0, 0.8333, 0.1734], ["Si", 0.0, 0.3333, 0.1734], ["C", 1.0, 0.5, 0.1877], ["C", 0.1667, 0.8333, 0.1877], ["C", 0.0, 0.0, 0.1877], ["C", 0.1667, 0.3333, 0.1877], ["C", 0.3333, 0.6667, 0.1877], ["C", 0.3333, 0.1667, 0.1877], ["C", 0.5, 0.5, 0.1877], ["C", 0.6667, 0.8333, 0.1877], ["C", 0.5, 1.0, 0.1877], ["C", 0.6667, 0.3333, 0.1877], ["C", 0.8333, 0.6667, 0.1877], ["C", 0.8333, 0.1667, 0.1877], ["Si", 1.0, 0.5, 0.2312], ["Si", 0.1667, 0.8333, 0.2312], ["Si", 0.0, 0.0, 0.2312], ["Si", 0.1667, 0.3333, 0.2312], ["Si", 0.3333, 0.6667, 0.2312], ["Si", 0.3333, 0.1667, 0.2312], ["Si", 0.5, 0.5, 0.2312], ["Si", 0.6667, 0.8333, 0.2312], ["Si", 0.5, 1.0, 0.2312], ["Si", 0.6667, 0.3333, 0.2312], ["Si", 0.8333, 0.6667, 0.2312], ["Si", 0.8333, 0.1667, 0.2312], ["C", 0.1667, 0.6667, 0.2457], ["C", 0.3333, 0.0, 0.2457], ["C", 0.1667, 0.1667, 0.2457], ["C", 0.3333, 0.5, 0.2457], ["C", 0.5, 0.8333, 0.2457], ["C", 0.5, 0.3333, 0.2457], ["C", 0.6667, 0.6667, 0.2457], ["C", 0.8333, 0.0, 0.2457], ["C", 0.6667, 0.1667, 0.2457], ["C", 0.8333, 0.5, 0.2457], ["C", 0.0, 0.8333, 0.2457], ["C", 0.0, 0.3333, 0.2457], ["H", 0.1667, 0.6667, 0.2702], ["H", 0.3333, 0.0, 0.2702], ["H", 0.1667, 0.1667, 0.2702], ["H", 0.3333, 0.5, 0.2702], ["H", 0.5, 0.8333, 0.2702], ["H", 0.5, 0.3333, 0.2702], ["H", 0.6667, 0.6667, 0.2702], ["H", 0.8333, 0.0, 0.2702], ["H", 0.6667, 0.1667, 0.2702], ["H", 0.8333, 0.5, 0.2702], ["H", 0.0, 0.8333, 0.2702], ["H", 0.0, 0.3333, 0.2702], ["O", 0.0795, 0.9771, 0.787], ["O", 0.3195, 0.6652, 0.9623], ["O", 0.2444, 0.8011, 0.7898], ["Hf", 0.0218, 0.3596, 0.7038], ["O", 0.8983, 0.1488, 0.7816], ["O", 0.8309, 0.6684, 0.6653], ["O", 0.3455, 0.3141, 0.723], ["N", 0.3356, 0.1538, 0.9619], ["N", 0.2125, 0.4894, 0.7275], ["O", 0.6373, 0.8894, 0.8974], ["Hf", 0.2554, 0.1573, 0.8187], ["Hf", 0.1872, 0.1109, 0.7385], ["O", 0.0798, 0.1596, 0.8341], ["O", 0.1656, 0.3662, 0.6679], ["Hf", 0.845, 0.4038, 0.8674], ["O", 0.6495, 0.6393, 0.8989], ["Ga", 0.8986, 0.8026, 0.7559], ["Ga", 0.47, 0.3253, 0.6915], ["O", 0.3429, 0.1782, 0.6671], ["O", 0.8051, 0.6427, 0.7221], ["O", 0.9922, 0.9321, 0.7252], ["O", 0.5276, 0.6104, 0.7289], ["Ga", 0.1548, 0.658, 0.9412], ["N", 0.8362, 0.2314, 0.8935], ["Hf", 0.6704, 0.6812, 0.6929], ["Hf", 0.2426, 0.6648, 0.7531], ["O", 0.6739, 0.2256, 0.8447], ["O", 0.8973, 0.817, 0.8366], ["N", 0.5886, 0.4664, 0.7807], ["Hf", 0.7822, 0.8318, 0.8769], ["O", 0.0025, 0.5056, 0.9632], ["O", 0.4268, 0.329, 0.8386], ["Hf", 0.592, 0.313, 0.8149], ["O", 0.7933, 0.0093, 0.8465], ["O", 0.8034, 0.4757, 0.9047], ["Hf", 0.3987, 0.4533, 0.7601], ["O", 0.0819, 0.6832, 0.8511], ["O", 0.0888, 0.4982, 0.9119], ["N", 0.408, 0.6441, 0.7816], ["Hf", 0.6749, 0.5093, 0.9315], ["O", 0.2591, 0.2513, 0.7776], ["Ga", 0.9478, 0.3372, 0.9335], ["O", 0.9976, 0.0018, 0.6654], ["Hf", 0.6344, 0.0457, 0.8707], ["O", 0.4122, 0.8118, 0.7312], ["Hf", 0.3007, 0.2826, 0.9331], ["Hf", 0.9767, 0.6454, 0.6949], ["Hf", 0.7476, 0.4587, 0.7506], ["O", 0.6971, 0.8441, 0.6649], ["N", 0.5149, 0.0239, 0.672], ["Hf", 0.881, 0.0272, 0.6965], ["O", 0.0335, 0.4146, 0.8542], ["O", 0.9836, 0.9899, 0.963], ["Ga", 0.6532, 0.1925, 0.6926], ["O", 0.4871, 0.4722, 0.9609], ["O", 0.9339, 0.0307, 0.8962], ["Hf", 0.0158, 0.2224, 0.8726], ["O", 0.6013, 0.6754, 0.8428], ["O", 0.4785, 0.373, 0.9063], ["O", 0.0439, 0.1905, 0.7187], ["N", 0.4721, 0.8839, 0.8398], ["O", 0.9186, 0.4668, 0.724], ["Hf", 0.7269, 0.6441, 0.8097], ["Ga", 0.7512, 0.1576, 0.764], ["Hf", 0.4983, 0.7926, 0.9332], ["O", 0.9974, 0.5006, 0.6673], ["O", 0.2018, 0.9671, 0.8403], ["O", 0.8571, 0.1765, 0.6673], ["O", 0.169, 0.3235, 0.9606], ["O", 0.747, 0.4956, 0.8371], ["O", 0.3886, 0.6217, 0.9015], ["O", 0.1401, 0.7338, 0.724], ["Ga", 0.4322, 0.953, 0.804], ["O", 0.1479, 0.8167, 0.6672], ["Ga", 0.0217, 0.9722, 0.9249], ["O", 0.7311, 0.3063, 0.7803], ["Ga", 0.3309, 0.534, 0.6893], ["N", 0.4945, 0.5029, 0.6711], ["O", 0.6389, 0.8012, 0.9622], ["Hf", 0.4512, 0.5016, 0.8753], ["N", 0.3377, 0.6952, 0.6708], ["Hf", 0.2086, 0.6018, 0.875], ["O", 0.2129, 0.3266, 0.8915], ["O", 0.5848, 0.9852, 0.7753], ["Ga", 0.4526, 0.7093, 0.824], ["Hf", 0.3318, 0.8834, 0.6963], ["O", 0.6577, 0.3257, 0.9601], ["O", 0.3003, 0.0264, 0.7238], ["Hf", 0.1321, 0.863, 0.8813], ["Hf", 0.9023, 0.0076, 0.8082], ["O", 0.7819, 0.1738, 0.7211], ["O", 0.6016, 0.3104, 0.7198], ["N", 0.2515, 0.7927, 0.9065], ["N", 0.8313, 0.1847, 0.9587], ["O", 0.5303, 0.0889, 0.9061], ["O", 0.319, 0.5454, 0.8454], ["N", 0.2103, 0.0541, 0.9072], ["O", 0.7203, 0.8665, 0.72], ["N", 0.5012, 0.9747, 0.9599], ["Hf", 0.0718, 0.7888, 0.8114], ["Hf", 0.3394, 0.9996, 0.9352], ["O", 0.1731, 0.8278, 0.9629], ["O", 0.4214, 0.1199, 0.8012], ["O", 0.8118, 0.6463, 0.9622], ["O", 0.9375, 0.797, 0.9003], ["Hf", 0.5842, 0.8072, 0.7557], ["Ga", 0.6563, 0.1515, 0.9418], ["N", 0.7576, 0.8215, 0.7816], ["O", 0.6755, 0.3418, 0.6659], ["N", 0.9051, 0.656, 0.7814]]}, "definitions": "The barrier for holes is the channel's valence edge less the insulator's, and that for electrons is the insulator's conduction edge less the channel's. By our own rule, the glass's valence edge passes over one filled level for every 20 anions, which in oxides usually puts it 0.2 to 0.7 eV under the highest, and with nitrogen can put it further. Its conduction edge passes over up to as many empty levels that are spread over fewer than ten atoms.", "run_times": ["r²SCAN and HSE06 on the channel's crystal (8 atoms): 8 s on 16 vCPUs (Intel Xeon).", "melt, quench and vibrations of the glass with PET-MAD, 6 runs (107 atoms): 1,908 to 2,082 s each on 4 vCPUs (AMD EPYC).", "r²SCAN relaxation of the glass in the DFT code, 6 runs (107 atoms): 168 to 627 s each on 16 vCPUs (AMD EPYC, Intel Xeon).", "levels of the glass in the DFT code, once with HSE06 and twice with dielectric-dependent PBE0, 6 runs (107 atoms): 485 to 1,202 s each on 16 vCPUs (AMD EPYC, Intel Xeon).", "melt and quench of the insulator on the channel with PET-MAD, 10 runs (278 atoms): 1,210 to 4,407 s each on 16 vCPUs (AMD EPYC).", "r²SCAN relaxation of the stack in the DFT code, 10 runs (374 atoms): 203 to 678 s each on 16 vCPUs (AMD EPYC, Intel Xeon)."]}